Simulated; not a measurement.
{"formula": "MgNi15Sn4", "space_group": "P4/mmm", "property": "Bader charges", "method": {"name": "r²SCAN, with Bader's analysis of the density", "program": "our DFT code", "known_error": "In our tests on over 100 crystals, our DFT code's and VASP's mean charges of an element differed by 0.01 e in the median, and by about 0.3 e at most, in perchlorates, where our DFT code's match a calculation with all the electrons."}, "notes": ["Sites are numbered by element in the order of the structure's list, and are given only where an element's atoms differ by 0.05 e or more.", "A Bader charge is not an oxidation state: in a salt it's usually smaller, and in an alloy it also counts how the atoms share the space.", "Our own script averages the atoms' charges, and gives any maximum of the density on a bond between two like atoms of a non-metal or metalloid to those atoms.", "Electrons between the atoms, as in an electride, count as an atom's unless the density has a maximum there.", "The values leave out spin–orbit coupling.", "The remaining notes are on the crystal's structure and ground state.", "r²SCAN can give a metal moments that are too large, or that the real one lacks, and can choose the wrong order."], "caution": "The crystal's structure or ground state is in some doubt; see the notes after the results.", "values": {"mean_charges_e": {"Mg": 1.59, "Ni": -0.26, "Sn": 0.58}, "charges_of_unlike_sites_e": {"Ni1": -0.46, "Ni2": -0.19, "Ni3": -0.2, "Ni4": -0.2, "Ni5": -0.37, "Ni6": -0.19}, "mean_basin_volumes_Å3": {"Mg": 4.8, "Ni": 12.3, "Sn": 14.7}}, "structure": {"cell": {"a": 3.681, "c": 18.296}, "sites": [["Mg", "1a", 0, 0, 0], ["Ni", "1c", 0.5, 0.5, 0], ["Ni", "2e", 0, 0.5, 0.5], ["Ni", "2h", 0.5, 0.5, 0.1985], ["Ni", "2h", 0.5, 0.5, 0.3991], ["Ni", "4i", 0, 0.5, 0.0963], ["Ni", "4i", 0, 0.5, 0.2978], ["Sn", "2g", 0, 0, 0.1962], ["Sn", "2g", 0, 0, 0.3989]], "relaxed_in": "r²SCAN", "starting_structure": "a calculated one from the Alexandria database"}, "ground_state": {"method": "r²SCAN", "program": "our DFT code", "energy_above_hull_meV_per_atom": 26, "magnetic_order": "ferromagnetic", "kind_of_order_is_decided_in_this_method": false}, "notes_on_the_results": {"notes": ["The remaining notes are on the crystal's structure and ground state.", "The magnetic order is undecided, since the lowest states are too close to rank with confidence."]}, "run_times": {"this_property": ["Our DFT code, r²SCAN single point with Bader charges (20 atoms, 900 k-points, spin-polarised): 3.6 min on 16 vCPUs (Intel Xeon)."]}}